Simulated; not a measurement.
{"formula": "HgZnSe2", "space_group": "P-4m2", "property": "Raman spectrum", "method": {"name": "harmonic modes at Γ, from force constants by displacements in r²SCAN+rVV10, and Born charges and Raman tensors by perturbation theory in r²SCAN, with Placzek's formula for a powder's areas at 532 nm and 300 K, off resonance", "program": "The DFT code, with our own scripts for the modes, their symmetries and their areas", "known_error": "In our tests on 40 insulators, half of 110 measured Raman lines were met within 1.4%, and nine in ten within 7%."}, "notes": ["Strongest means of largest area. Widths aren't calculated, and a narrow line may stand taller.", "Only a few kinds of bond are examined in naming a mode's motion, so it may also stretch others.", "Stability away from Γ wasn't calculated.", "The values leave out spin–orbit coupling."], "caution": "Some of these results are doubtful; see the notes after them.", "structure": {"cell": {"a": 4.135, "c": 5.965}, "sites": [["Hg", "1a", 0, 0, 0], ["Zn", "1c", 0.5, 0.5, 0.5], ["Se", "2g", 0, 0.5, 0.2772]], "relaxed_in": "r²SCAN+rVV10", "starting_structure": "a calculated one from the Open Quantum Materials Database"}, "values": {"lines_allowed_by_symmetry": 6, "strongest_line_cm-1": null, "strongest_line_percent_of_area": null, "strongest_line_efficiency_1e-9_per_cm_per_sr": null, "total_efficiency_1e-9_per_cm_per_sr": null, "lines": [{"frequency_cm-1": 29, "symmetry": "E", "area_percent_of_strongest": null, "kinetic_energy_and_motion": "Hg 38%, Zn 32%, Se 31%"}, {"frequency_cm-1": 129, "symmetry": "B2", "area_percent_of_strongest": null, "kinetic_energy_and_motion": "Hg 53%, Se 33%"}, {"frequency_cm-1": 151, "symmetry": "E", "area_percent_of_strongest": null, "kinetic_energy_and_motion": "Se 77%"}, {"frequency_cm-1": 185, "symmetry": "A1", "area_percent_of_strongest": null, "kinetic_energy_and_motion": "Se 100%"}, {"frequency_cm-1": 192, "symmetry": "B2", "area_percent_of_strongest": null, "kinetic_energy_and_motion": "Zn 70%, Se 30%; stretches Zn–Se"}, {"frequency_cm-1": 206, "symmetry": "E", "area_percent_of_strongest": null, "kinetic_energy_and_motion": "Se 56%, Zn 44%; stretches Zn–Se"}], "optical_modes_by_where_symmetry_allows_them": {"Raman": "A1", "Raman and infrared": "2B2 + 3E"}, "mean_electronic_permittivity": 9.16}, "ground_state": {"method": "r²SCAN+rVV10", "program": "dft", "energy_above_hull_meV_per_atom": 27, "magnetic_order": "none"}, "notes_on_the_results": {"notes": ["In r²SCAN+rVV10 the least direct gap is only 0.36 eV, under our limit of 0.7 eV, below which a response of third order depends strongly on the gap, and may not be converged. So the lines' areas are unsettled, and nothing that rests on them counts as a value.", "Its lines under 50 cm⁻¹ aren't counted among the strongest, in the shares or in the efficiencies. They lie close to the laser's own line, and their areas go nearly as the inverse square of an unsure frequency. As calculated, and in percent of the strongest line above 50 cm⁻¹, the area is 2069 at 29 cm⁻¹.", "By the unsettled areas, the line of largest area above 50 cm⁻¹, at 185 cm⁻¹ and of symmetry A1, has an efficiency of 1270 × 10⁻⁹ per cm and steradian, and 63% of the area of all the transverse lines above 50 cm⁻¹. Together, they have 2003 × 10⁻⁹ per cm and steradian.", "In the vibration at 185 cm⁻¹, with the largest move of an atom taken as 0.1 Å, the first-order changes of length include +0.05 Å for Zn–Se (2.46 Å long) and −0.06 Å for Hg–Se (2.65 Å long).", "With a least direct gap of only 0.36 eV in r²SCAN+rVV10, the Raman strengths are rough, and in our test a gap of 1.2 eV gave ZnO the wrong strongest line. They grow fast as a gap narrows, so any error in the gap shows in them, and a laser of 2.33 eV that is near the real gap, or above it, gives other strengths, by resonance.", "Polar modes are given at their transverse frequencies, with only the Raman area that is scattered within about 15 cm⁻¹ of those. Their longitudinal and oblique waves scatter at other frequencies, up to 223 cm⁻¹, and are left out of the lines, the total and the shares.", "The remaining notes are on the crystal's structure and ground state.", "Another structure of this formula, one from Alexandria in space group I-42d, lies 11 meV per atom below the crystal.", "In r²SCAN+rVV10, a gap as narrow as this crystal's is often half the real one, or less."]}, "run_times": {"this_property": ["r²SCAN+rVV10 finite-difference Γ-point phonons with their ground state, 2 runs (4 atoms): 26 s (392 k-points) and 57 s (1,372 k-points) on 16 vCPUs (AMD EPYC).", "r²SCAN DFPT permittivity and Born charges with their ground state (4 atoms, 392 k-points, further k-points of its own for the field's response): 52 s on 4 vCPUs (AMD EPYC).", "r²SCAN DFPT Raman tensors and χ⁽²⁾ with their ground state (4 atoms, 144 k-points, 1,352-point k-mesh for the density and further k-points of its own for the field's response): 5.6 min on 16 vCPUs (Intel Xeon).", "Together these used 1.9 vCPU-hours."]}}